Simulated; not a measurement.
{"fragment": "Si2H6", "formula": "Si2H6", "covered_by": "acac*, 5 in the cell, or 3.1 a nm²", "abbreviations": {"acac": "acetylacetonate, C5H7O2"}, "face": "Ir(111)", "about": "Part of a network of reactions for the thermal atomic layer deposition of Ir on itself. The slab was cut from the crystal at rev-vdW-DF2's lattice (a = 3.859 Å), and is 11.1 Å thick, with its lowest 67% of atoms held. In rev-vdW-DF2's tests of this slab with Cl, CO and an adatom, a finer k-mesh than the energies' moved an energy of adsorption by up to 0.02 eV (1.0%), a wider cell (where the site was the same) by 0.05 eV (2.3%), and more held layers by 0.06 eV (2.9%), where the percentages are of those energies' mean size.", "method": "Plane-wave PAW DFT in our DFT code. rev-vdW-DF2 made the structures and vibrations, from starts that learned potentials proposed, and r²SCAN+rVV10, optB88-vdW and RPBE are single points on those structures. optB88-vdW is close kin to rev-vdW-DF2, so their agreement shows little. RPBE has no dispersion, so it binds large fragments too weakly, to the slab and to each other. A star marks what is adsorbed. Energies are electronic, with no zero-point energy unless they say so. PET-MAD ran with D3 dispersion. The slab is Ir150, with its lowest 100 atoms held, in a cell of 1.61 nm² by 32.5 Å, with a dipole correction. Its k-mesh is 2×2 shifted for structures and 3×3 shifted for energies, which are extrapolated from a Gaussian smearing of 0.2 eV. Each energy had a search for lower electronic states. rev-vdW-DF2's also tested for a magnet, and the other methods have spin only where it found one. In a bond or a structure the slab's atoms are marked (s) and the layer's (l), and z is from the slab's highest atom under the layer alone. Atoms count as bonded within 1.22 times the sum of their covalent radii plus 0.1 Å, and hollows of different stacking aren't told apart. Wavenumbers are with the slab held still, so by the reduced mass the stretch of a bond to one of its atoms is too low, by up to about half where that atom is much the lighter. The layer is held still too, so the stretch of a heavy atom's bond to one of its light atoms can be several times too low. The layer's copies are spectators, and whatever the equation names is added to them. Every structure has that same count, which stay whole on the slab but are arranged anew, and its energy is taken against the layer alone, as its own search arranged it, which needn't be the lowest way. What is added can squeeze the spectators into the rest of a small cell, which can cost more than on a wide face at this coverage. Only a metal atom that is added, bare or in a complex, may bond to spectators, and not if one of its ligands is their like. Any other bond to one counts as another species, and so as another step. Whether such a layer would form, or last at a process's temperature, isn't tested here.", "the_layer_alone_in_rev-vdW-DF2": {"copies_by_their_bonds": {"C to 1 Ir; O to 1 Ir (×2)": 3, "C to 1 Ir (×2); O to 1 Ir (×2)": 2}}, "known_errors": ["Against 9 binding energies of H, O and small molecules on Ru, Rh and Ir, derived from measurements, the mean absolute error was 0.33 eV (29% of the mean size) in rev-vdW-DF2, 0.49 (43%) in r²SCAN+rVV10, 0.33 (29%) in optB88-vdW and 0.29 (25%) in RPBE. In rev-vdW-DF2, all of them were too strong. RPBE's error is mostly that of NH₃ and two alkanes, which it binds too weakly or not at all. In rev-vdW-DF2, 7 differences between them of over 0.2 eV (0.61 on average) were 25% off, and 100% had the right sign. So rev-vdW-DF2 missed our pass mark (0.2 eV and 25%, with differences under 50% off and 85% right in sign). Trends between faces are barely tested. No measured case had a halogen, a precursor or a large ligand, or was on Mo or a compound.", "That check is of clean faces. Among spectators only two values were checked, water's binding among O on Ru and CO's barrier to burning among O on Rh (with 0.44 of a layer, against the measured 0.5), and the mean absolute error was 0.18 eV (20% of the mean size) in rev-vdW-DF2, 0.33 (37%) in r²SCAN+rVV10, 0.18 (21%) in optB88-vdW and 0.27 (30%) in RPBE. These are too few for a pass.", "A lower arrangement may exist. A fragment that is no step's reactant has seldom had such a start.", "Of 161 random states and tops on covered faces, a search twice as long from another seed found one lower by over 0.1 eV for 29 (18%), by 1.12 eV at most, and only a higher one for 25. It found one for 1 of the 2 that had none.", "In 14 random cases with no spin in the narrower cells, VASP's r²SCAN+rVV10 gave the saddles' heights over their two ends within 0.008 eV of this program's on average (1.0% of their mean size), and 0.04 eV at worst."], "search": "The learned potential PET-MAD relaxed 56 starts, and then 64 changes to the lowest. The starts brought the free molecule down onto the layer or into a hole in it, so a lower form may lie behind a barrier. Some were set aside, as it broke up (13 starts); a spectator broke up (1 start). Another learned potential relaxed the lowest again. DFT relaxed 5 of the proposed structures.", "reaction": "Si2H6(g) → Si2H6*", "its_energy_eV": {"covered": {"rev-vdW-DF2": -0.31, "r²SCAN+rVV10": -0.35, "optB88-vdW": -0.44, "RPBE": 0.26, "range": "0.70 eV, 206% of their mean size (0.13 eV without RPBE)", "signs": "differ, but only by RPBE's"}}, "in_rev-vdW-DF2": {"bonded": "it lies clear of the slab", "bonds_to_the_slab_Å": "none, and the nearest contact is 5.21 Å", "own_bonds_Å": {"Si1–H2": 1.49, "Si1–H3": 1.5, "Si1–H4": 1.49, "Si1–Si5": 2.35, "Si5–H6": 1.49, "Si5–H7": 1.5, "Si5–H8": 1.5}, "bader_charge_e": 0.01, "bader_charges_e": {"Si1": 1.96, "H2": -0.64, "H3": -0.65, "H4": -0.65, "Si5": 1.92, "H6": -0.64, "H7": -0.65, "H8": -0.65}, "work_function_eV": {"the_layer_alone": 3.24, "with_it": 3.36}, "wavenumbers_cm-1": "34 37 50 55 72 98 167 360 377 418 607 612 808 884 906 911 921 925 2136 2143 2146 2152 2166 2180", "to_the_nearest_spectators_Å": ["H2–H(l) 2.58", "Si5–H(l) 3.20", "H2–H(l) 3.61"], "structure_Å": "Si1 0.00 0.00 6.31; H2 -0.43 -0.73 5.08; H3 -0.82 -0.48 7.46; H4 1.43 -0.31 6.59; Si5 -0.30 2.32 6.09; H6 0.59 2.90 5.04; H7 -0.01 2.99 7.39; H8 -1.72 2.62 5.72; H(l) -1.95 -1.50 3.13; H(l) -1.36 4.68 4.20; H(l) 0.51 -3.59 3.10"}, "notes": ["On the clean face it relaxed to SiH2* + SiH* + 3 H*.", "Some of the clean face's values are from a cell of another width."], "doubts": ["Some of these results are doubtful; see the notes after them."], "notes_on_the_results": {"doubts": ["On PET-MAD 13 of 56 starts of Si2H6* broke up, so it may split where it reaches the slab, as most of those starts put it in a ready hole in the layer. Its state is only the lowest that stayed whole."]}, "run_times": ["a search for a fragment's layers with the learned potential PET-MAD (276 atoms): 7,503 s on 16 vCPUs (AMD EPYC).", "anneals by molecular dynamics, and relaxations with a learned potential, and not DFT (220 atoms): 168 s on one shared H100.", "relaxations with a learned potential, and not DFT, 2 runs (220 to 228 atoms): 3 to 5 s each on one shared H100.", "rev-vdW-DF2 relaxation of a slab in our DFT code, 10 runs (220 to 228 atoms): 433 to 1,688 s each on 16 vCPUs (AMD EPYC, Intel Xeon).", "a run of our DFT code that needed more memory, 2 runs (220 to 228 atoms): 724 to 1,785 s each on 32 vCPUs (AMD EPYC, Intel Xeon).", "rev-vdW-DF2 single point on a slab in our DFT code, with a search for lower electronic states, 2 runs (220 to 228 atoms): 925 to 2,746 s each on 60 vCPUs (Intel Xeon).", "a search for a fragment's poses with the learned potential PET-MAD (158 atoms): 569 s on 16 vCPUs (AMD EPYC).", "a search for a fragment's poses among spectators with the learned potential PET-MAD (228 atoms): 1,217 s on 16 vCPUs (Intel Xeon).", "r²SCAN+rVV10 single point on a slab in our DFT code, with a search for lower electronic states, 2 runs (220 to 228 atoms): 568 to 615 s each on 32 vCPUs (AMD EPYC).", "optB88-vdW single point on a slab in our DFT code, with a search for lower electronic states, 2 runs (220 to 228 atoms): 180 to 272 s each on 32 vCPUs (AMD EPYC).", "RPBE single point on a slab in our DFT code, with a search for lower electronic states, 2 runs (220 to 228 atoms): 144 to 177 s each on 32 vCPUs (AMD EPYC).", "rev-vdW-DF2 single point on a slab in our DFT code, with a search for lower electronic states (220 atoms): 237 s on 16 vCPUs (Intel Xeon).", "rev-vdW-DF2 force constants of an adsorbate by finite differences in our DFT code, 2 runs (228 atoms): 1,192 to 1,794 s each on 16 vCPUs (AMD EPYC)."]}